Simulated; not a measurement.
{"material": "GaN/In₀.₁₂₅Al₀.₆₂₅Ga₀.₂₅N on Al₀.₂₅Ga₀.₇₅N(0001)", "family": "junctions of wurtzite nitrides and oxides", "design": {"substrate": "Al0.25Ga0.75N", "face": "0001", "first": "GaN", "second": "In0.125Al0.625Ga0.25N"}, "junction": "GaN/In₀.₁₂₅Al₀.₆₂₅Ga₀.₂₅N on Al₀.₂₅Ga₀.₇₅N(0001)", "substrate": "Al0.25Ga0.75N", "face": "0001", "method": "VASP. Each layer is strained to the substrate's lattice and relaxed in r²SCAN+rVV10. Its band edges are HSE06's, plus the shift that spin–orbit coupling gives the valence edge in r²SCAN. A superlattice of the two, relaxed in r²SCAN, lines them up. An alloy's conduction edge is the centre of its lowest unfolded valley.", "check_against_measurements": {"summary": "Against ten measured wurtzite junctions, all with GaN or ZnO as one side, changes in the barrier for holes were worse than predicting none. That comes from ScAlN on GaN, which missed a second-hand value (Jin et al., 2020, as quoted by Lonergan et al., 2026) by 0.79 eV. Our DFT code gives the same barrier within 0.01, and the cause is unchecked. Scandium was left out of these rules after that was seen. The other nine missed by 0.07 on average, where their measured barriers average only 0.11 and none is over 0.25, so they miss the bar too. Of four barriers for electrons, two came out at about half the measured value, and one at over twice it. Larger barriers are unchecked, and the gaps weren't scored.", "properties": {"barrier for electrons": {"bar": "missed, with only four measured junctions against the six needed, which were 0.18 eV off on barriers that average 0.33", "least_change_taken_as_resolved": "0.35 eV"}, "barrier for holes": {"bar": "missed, with an error in a change of 0.25 eV, or 0.09 without one junction with scandium, where predicting no change has 0.17 and the bar is half of that", "least_change_taken_as_resolved": "0.35 eV"}}, "failed": {"barrier for holes, counting one junction with scandium, which was then left out of the family": "an error in a change of 0.25 eV, against a bar of 0.09 and 0.17 for predicting no change"}}, "limits": "The atoms are at rest and the interfaces abrupt. Each layer is taken as coherent and uniform, whether or not it could be grown so. This method's gaps are mostly too small, by up to about 0.3 eV in cubic III–V compounds, 0.5 in cubic II–VI ones and 0.9 in ZnO, so it can close a narrow gap that is really open. On this polar face the layers' polarisation gives them fields. The barriers are the steps at the interfaces, without those. An alloy's small cell can split its top valence bands without any strain, which lifts its valence edge. The small cell also mixes the valleys, so the conduction edge can lie 0.3 eV above the cell's lowest level, and is then uncertain by about 0.1. The line-up is the mean over two cuts of the alloy's cell, of which the first is shown.", "definition": "A barrier is the step in energy that a carrier meets in passing from the first layer into the second, as the mean of the superlattice's two interfaces. For electrons it is the second layer's conduction edge less the first's, and for holes the first layer's valence edge less the second's.", "barriers_eV": {"HSE06": {"electrons": 0.317, "holes": 0.262}, "HSE06 with spin–orbit coupling": {"electrons": 0.317, "holes": 0.263}}, "alignment_as_calculated": "of type I, with both carriers in the first layer, though its smaller barrier is near enough to zero for the method's error to change the type", "fields_along_0001_in_the_superlattices_layers_MV_per_cm": [-1.9, 1.1], "first_layer": {"material": "GaN", "cell": "four atoms", "unstrained_a_by_Vegards_law_A": 3.182, "mean_strain_in_plane_percent": -0.63, "strain_along_growth_axis_percent": 0.3, "mean_tensile_stress_in_plane_GPa": -2.9, "mean_bond_lengths_A": {"Ga–N": 1.94}, "band_gap_eV": {"HSE06": 3.261, "HSE06 with spin–orbit coupling": 3.259}, "HSE06_valleys_above_conduction_edge_eV": {"Γ": [0.0], "U": [2.13, 2.13, 2.13], "K": [2.98], "M": [3.19, 3.19, 3.19]}, "r2SCAN_splitting_of_top_two_valence_bands_eV": 0.004, "structure_before_relaxing": {"cell_A": [[3.162, 0.0, 0.0], [-1.581, 2.738, 0.0], [0.0, 0.0, 5.201]], "symbols": ["Ga", "N", "Ga", "N"], "positions_A": [[-0.0, 1.826, 1.3], [-0.0, 1.826, 3.25], [1.581, 0.913, 3.9], [1.581, 0.913, 0.65]]}, "structure_after_relaxing": {"cell_A": [[3.162, 0.0, 0.0], [-1.581, 2.738, 0.0], [0.0, 0.0, 5.197]], "symbols": ["Ga", "N", "Ga", "N"], "positions_A": [[0.0, 1.826, 1.299], [-0.0, 1.826, 3.248], [1.581, 0.913, 3.897], [1.581, 0.913, 0.65]]}}, "second_layer": {"material": "In0.125Al0.625Ga0.25N", "cell": "one special quasirandom structure of 32 atoms", "unstrained_a_by_Vegards_law_A": 3.177, "mean_strain_in_plane_percent": -0.47, "strain_along_growth_axis_percent": 0.48, "mean_tensile_stress_in_plane_GPa": -1.9, "mean_bond_lengths_A": {"Al–N": 1.901, "Ga–N": 1.947, "In–N": 2.089}, "band_gap_eV": {"HSE06": 3.84, "HSE06 with spin–orbit coupling": 3.838}, "HSE06_valleys_above_conduction_edge_eV": {"Γ": [0.0], "U": [1.63, 1.69, 1.64], "K": [2.11], "M": [2.51, 2.52, 2.49]}, "r2SCAN_splitting_of_top_two_valence_bands_by_strain_and_the_cells_low_symmetry_eV": 0.134, "structure_before_relaxing": {"cell_A": [[6.324, 0.0, 0.0], [-3.162, 5.477, 0.0], [0.0, 0.0, 10.261]], "symbols": ["In", "N", "Al", "N", "Al", "N", "Ga", "N", "Al", "N", "Al", "N", "Ga", "N", "Al", "N", "Ga", "N", "Al", "N", "Al", "N", "In", "N", "Al", "N", "Al", "N", "Ga", "N", "Al", "N"], "positions_A": [[-0.0, 1.826, 1.283], [-0.0, 1.826, 3.207], [1.581, 0.913, 3.848], [1.581, 0.913, 0.641], [-0.0, 1.826, 6.413], [-0.0, 1.826, 8.337], [1.581, 0.913, 8.978], [1.581, 0.913, 5.772], [-1.581, 4.564, 1.283], [-1.581, 4.564, 3.207], [-0.0, 3.651, 3.848], [-0.0, 3.651, 0.641], [-1.581, 4.564, 6.413], [-1.581, 4.564, 8.337], [-0.0, 3.651, 8.978], [-0.0, 3.651, 5.772], [3.162, 1.826, 1.283], [3.162, 1.826, 3.207], [4.743, 0.913, 3.848], [4.743, 0.913, 0.641], [3.162, 1.826, 6.413], [3.162, 1.826, 8.337], [4.743, 0.913, 8.978], [4.743, 0.913, 5.772], [1.581, 4.564, 1.283], [1.581, 4.564, 3.207], [3.162, 3.651, 3.848], [3.162, 3.651, 0.641], [1.581, 4.564, 6.413], [1.581, 4.564, 8.337], [3.162, 3.651, 8.978], [3.162, 3.651, 5.772]]}, "structure_after_relaxing": {"cell_A": [[6.324, 0.0, 0.0], [-3.162, 5.477, 0.0], [0.0, 0.0, 10.281]], "symbols": ["In", "N", "Al", "N", "Al", "N", "Ga", "N", "Al", "N", "Al", "N", "Ga", "N", "Al", "N", "Ga", "N", "Al", "N", "Al", "N", "In", "N", "Al", "N", "Al", "N", "Ga", "N", "Al", "N"], "positions_A": [[0.033, 1.85, 1.353], [-0.001, 1.816, 3.467], [1.588, 0.887, 3.902], [1.68, 0.826, 0.595], [0.013, 1.838, 6.356], [0.093, 1.931, 8.255], [1.596, 0.925, 8.928], [1.589, 0.928, 5.789], [-1.566, 4.564, 1.259], [-1.578, 4.561, 3.198], [-0.01, 3.664, 3.88], [0.009, 3.794, 0.575], [-1.59, 4.552, 6.418], [-1.59, 4.519, 8.379], [0.012, 3.665, 8.951], [-0.011, 3.635, 5.754], [3.146, 1.831, 1.336], [3.148, 1.817, 3.305], [4.725, 0.891, 3.897], [4.655, 0.826, 0.79], [3.147, 1.843, 6.367], [3.073, 1.943, 8.243], [4.733, 0.921, 8.969], [4.732, 0.94, 5.808], [1.57, 4.547, 1.317], [1.571, 4.545, 3.241], [3.164, 3.652, 3.827], [3.158, 3.69, 0.649], [1.589, 4.538, 6.388], [1.592, 4.421, 8.324], [3.151, 3.65, 8.985], [3.171, 3.621, 5.712]]}}, "superlattice_before_relaxing": {"cell_A": [[6.324, 0.0, 0.0], [-3.162, 5.477, 0.0], [0.0, 0.0, 31.011]], "symbols": ["Ga", "N", "Ga", "N", "Ga", "N", "Ga", "N", "Ga", "N", "Ga", "N", "Ga", "N", "Ga", "N", "Ga", "N", "Ga", "N", "Ga", "N", "Ga", "N", "Ga", "N", "Ga", "N", "Ga", "N", "Ga", "N", "Ga", "N", "Ga", "N", "Ga", "N", "Ga", "N", "Ga", "N", "Ga", "N", "Ga", "N", "Ga", "N", "In", "N", "Al", "N", "Al", "N", "Ga", "N", "Al", "N", "Al", "N", "Ga", "N", "Al", "N", "Ga", "N", "Al", "N", "Al", "N", "In", "N", "Al", "N", "Al", "N", "Ga", "N", "Al", "N", "In", "N", "Al", "N", "Al", "N", "Al", "N", "Ga", "N", "Al", "N", "Al", "N", "Al", "N"], "positions_A": [[0.0, 1.826, 1.299], [-0.0, 1.826, 3.248], [1.581, 0.913, 3.897], [1.581, 0.913, 0.65], [0.0, 1.826, 6.495], [-0.0, 1.826, 8.445], [1.581, 0.913, 9.094], [1.581, 0.913, 5.846], [0.0, 1.826, 11.692], [-0.0, 1.826, 13.641], [1.581, 0.913, 14.29], [1.581, 0.913, 11.043], [-1.581, 4.564, 1.299], [-1.581, 4.564, 3.248], [-0.0, 3.651, 3.897], [0.0, 3.651, 0.65], [-1.581, 4.564, 6.495], [-1.581, 4.564, 8.445], [-0.0, 3.651, 9.094], [0.0, 3.651, 5.846], [-1.581, 4.564, 11.692], [-1.581, 4.564, 13.641], [-0.0, 3.651, 14.29], [0.0, 3.651, 11.043], [3.162, 1.826, 1.299], [3.162, 1.826, 3.248], [4.743, 0.913, 3.897], [4.743, 0.913, 0.65], [3.162, 1.826, 6.495], [3.162, 1.826, 8.445], [4.743, 0.913, 9.094], [4.743, 0.913, 5.846], [3.162, 1.826, 11.692], [3.162, 1.826, 13.641], [4.743, 0.913, 14.29], [4.743, 0.913, 11.043], [1.581, 4.564, 1.299], [1.581, 4.564, 3.248], [3.162, 3.651, 3.897], [3.162, 3.651, 0.65], [1.581, 4.564, 6.495], [1.581, 4.564, 8.445], [3.162, 3.651, 9.094], [3.162, 3.651, 5.846], [1.581, 4.564, 11.692], [1.581, 4.564, 13.641], [3.162, 3.651, 14.29], [3.162, 3.651, 11.043], [0.033, 1.85, 16.942], [-0.001, 1.816, 19.056], [1.588, 0.887, 19.492], [1.68, 0.826, 16.185], [0.013, 1.838, 21.945], [0.093, 1.931, 23.845], [1.596, 0.925, 24.518], [1.589, 0.928, 21.379], [-1.566, 4.564, 16.849], [-1.578, 4.561, 18.788], [-0.01, 3.664, 19.469], [0.009, 3.794, 16.165], [-1.59, 4.552, 22.007], [-1.59, 4.519, 23.968], [0.012, 3.665, 24.541], [-0.011, 3.635, 21.344], [3.146, 1.831, 16.926], [3.148, 1.817, 18.894], [4.725, 0.891, 19.487], [4.655, 0.826, 16.38], [3.147, 1.843, 21.957], [3.073, 1.943, 23.832], [4.733, 0.921, 24.558], [4.732, 0.94, 21.398], [1.57, 4.547, 16.907], [1.571, 4.545, 18.83], [3.164, 3.652, 19.417], [3.158, 3.69, 16.238], [1.589, 4.538, 21.978], [1.592, 4.421, 23.913], [3.151, 3.65, 24.575], [3.171, 3.621, 21.302], [0.033, 1.85, 27.224], [-0.001, 1.816, 29.337], [1.588, 0.887, 29.773], [1.68, 0.826, 26.466], [-1.566, 4.564, 27.13], [-1.578, 4.561, 29.069], [-0.01, 3.664, 29.751], [0.009, 3.794, 26.446], [3.146, 1.831, 27.207], [3.148, 1.817, 29.176], [4.725, 0.891, 29.768], [4.655, 0.826, 26.661], [1.57, 4.547, 27.188], [1.571, 4.545, 29.111], [3.164, 3.652, 29.698], [3.158, 3.69, 26.519]]}, "superlattice_after_relaxing": {"cell_A": [[6.324, 0.0, 0.0], [-3.162, 5.477, 0.0], [0.0, 0.0, 31.011]], "symbols": ["Ga", "N", "Ga", "N", "Ga", "N", "Ga", "N", "Ga", "N", "Ga", "N", "Ga", "N", "Ga", "N", "Ga", "N", "Ga", "N", "Ga", "N", "Ga", "N", "Ga", "N", "Ga", "N", "Ga", "N", "Ga", "N", "Ga", "N", "Ga", "N", "Ga", "N", "Ga", "N", "Ga", "N", "Ga", "N", "Ga", "N", "Ga", "N", "In", "N", "Al", "N", "Al", "N", "Ga", "N", "Al", "N", "Al", "N", "Ga", "N", "Al", "N", "Ga", "N", "Al", "N", "Al", "N", "In", "N", "Al", "N", "Al", "N", "Ga", "N", "Al", "N", "In", "N", "Al", "N", "Al", "N", "Al", "N", "Ga", "N", "Al", "N", "Al", "N", "Al", "N"], "positions_A": [[-0.008, 1.819, 1.264], [-0.005, 1.821, 3.227], [1.575, 0.911, 3.882], [1.586, 0.894, 0.643], [-0.004, 1.822, 6.489], [-0.002, 1.823, 8.445], [1.577, 0.912, 9.095], [1.577, 0.911, 5.839], [-0.001, 1.827, 11.709], [-0.001, 1.829, 13.679], [1.597, 0.9, 14.281], [1.577, 0.913, 11.053], [-1.59, 4.555, 1.302], [-1.588, 4.557, 3.25], [-0.003, 3.644, 3.885], [-0.008, 3.662, 0.637], [-1.583, 4.563, 6.489], [-1.582, 4.564, 8.444], [-0.002, 3.648, 9.092], [-0.003, 3.647, 5.841], [-1.586, 4.559, 11.687], [-1.588, 4.555, 13.636], [0.001, 3.673, 14.301], [-0.002, 3.647, 11.047], [3.158, 1.824, 1.285], [3.158, 1.825, 3.239], [4.74, 0.91, 3.882], [4.726, 0.896, 0.628], [3.159, 1.821, 6.49], [3.16, 1.822, 8.446], [4.742, 0.912, 9.095], [4.74, 0.91, 5.839], [3.16, 1.832, 11.689], [3.162, 1.838, 13.643], [4.727, 0.899, 14.279], [4.744, 0.913, 11.053], [1.579, 4.556, 1.292], [1.579, 4.558, 3.244], [3.157, 3.646, 3.896], [3.16, 3.651, 0.607], [1.576, 4.563, 6.49], [1.577, 4.564, 8.445], [3.16, 3.65, 9.084], [3.158, 3.648, 5.849], [1.583, 4.558, 11.685], [1.588, 4.555, 13.635], [3.162, 3.655, 14.322], [3.161, 3.65, 11.034], [-0.001, 1.819, 16.923], [0.001, 1.82, 19.042], [1.596, 0.898, 19.492], [1.676, 0.814, 16.216], [0.021, 1.845, 21.955], [0.097, 1.935, 23.851], [1.601, 0.929, 24.526], [1.595, 0.938, 21.378], [-1.569, 4.567, 16.901], [-1.574, 4.57, 18.816], [-0.001, 3.671, 19.466], [0.001, 3.792, 16.25], [-1.585, 4.557, 22.004], [-1.585, 4.523, 23.966], [0.017, 3.67, 24.546], [-0.002, 3.637, 21.341], [3.165, 1.809, 16.905], [3.165, 1.816, 18.881], [4.734, 0.903, 19.506], [4.648, 0.812, 16.214], [3.152, 1.849, 21.965], [3.078, 1.947, 23.837], [4.738, 0.925, 24.568], [4.739, 0.948, 21.407], [1.57, 4.568, 16.903], [1.578, 4.572, 18.826], [3.167, 3.657, 19.414], [3.162, 3.691, 16.308], [1.594, 4.542, 21.982], [1.596, 4.426, 23.916], [3.156, 3.654, 24.578], [3.173, 3.623, 21.3], [0.039, 1.857, 27.23], [-0.0, 1.82, 29.337], [1.587, 0.889, 29.776], [1.685, 0.828, 26.473], [-1.564, 4.566, 27.14], [-1.58, 4.557, 29.082], [-0.007, 3.662, 29.768], [0.011, 3.8, 26.448], [3.149, 1.837, 27.216], [3.146, 1.822, 29.181], [4.724, 0.888, 29.752], [4.659, 0.829, 26.67], [1.573, 4.548, 27.192], [1.572, 4.538, 29.112], [3.16, 3.652, 29.721], [3.163, 3.695, 26.52]]}, "run_times": ["r²SCAN+rVV10 relaxation of a strained layer in VASP, 2 runs (4 to 32 atoms): 58 to 1,717 s each on 16 vCPUs (AMD EPYC).", "r²SCAN and HSE06 levels of a strained layer in VASP, 2 runs (4 to 32 atoms): 307 to 1,430 s each on 16 vCPUs (AMD EPYC).", "r²SCAN levels of a strained layer, without and with spin–orbit coupling, in VASP, 2 runs (4 to 32 atoms): 87 to 751 s each on 16 vCPUs (AMD EPYC, Intel Xeon).", "r²SCAN relaxation of the superlattice in VASP, 2 runs (96 atoms): 1,645 to 1,802 s each on 60 vCPUs (Intel Xeon)."]}